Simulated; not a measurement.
{"formula": "Mg4MnSe5", "space_group": "I-4", "property": "piezoelectric response", "method": {"name": "r²SCAN+rVV10, from the Berry phases and stresses of strained cells, the Born charges and the vibrations at Γ, at 0 K, with those charges from Berry phases, and with the electronic permittivity in HSE06, in its magnetic order and averaged over that order's domains", "program": "dft", "known_error": "In our tests of r²SCAN on three crystals like wurtzite, d₃₃ was 2 to 20% from the measured one, and a soft crystal's coefficients, or those whose electrons' and atoms' parts largely cancel, can be much further off; none of those tests was on a magnet."}, "notes": ["The coefficients are the independent ones of one structural domain, in Voigt's notation, with x along a and y in the plane of a and b. e is for a held strain, and d for a free crystal. Both change sign in the inverted crystal.", "The remaining notes are on the crystal's structure and ground state.", "Without a U, the gap in r²SCAN+rVV10 of a compound with moments on an open d shell can be several times too narrow.", "r²SCAN+rVV10 can choose the wrong magnetic order, or give one to a crystal that really has none."], "caution": "Some of these results are doubtful; see the notes after them.", "values": {"largest_longitudinal_e_C_per_m2": 0.26, "largest_longitudinal_d_pC_per_N": 5.3, "largest_shear_d_pC_per_N": 9.2, "size_of_hydrostatic_d_pC_per_N": 0.0, "largest_longitudinal_g_mV_m_per_N": 84.8, "largest_thickness_coupling_k2_percent": 1.3, "largest_shear_thickness_coupling_k2_percent": 3.3, "largest_clamped_film_e31f_C_per_m2": 0.24, "largest_harvesting_figure_GPa": 0.92, "e_C_per_m2": {"e14": 0.18, "e15": 0.13, "e31": 0.13, "e36": 0.18}, "d_pC_per_N": {"d14": 7.3, "d15": 5.5, "d31": 2.7, "d36": 7.3}, "elastic_constants_GPa": {"C11": 69.5, "C12": 40.2, "C13": 45.6, "C33": 64.0, "C44": 24.3, "C66": 18.9, "C16": 7.3}}, "structure": {"cell": {"a": 9.348, "c": 5.913}, "sites": [["Mg", "8g", 0.1002, 0.2994, 0.4993], ["Mn", "2a", 0, 0, 0], ["Se", "2c", 0, 0.5, 0.25], ["Se", "8g", 0.0988, 0.8013, 0.7525]], "relaxed_in": "r²SCAN+rVV10", "starting_structure": "a calculated one, made by putting other elements into a structure from the Materials Project or the Crystallography Open Database and relaxing it with the learned potential PET-OMat"}, "ground_state": {"method": "r²SCAN+rVV10", "program": "dft", "energy_above_hull_meV_per_atom": 31, "magnetic_order": "antiferromagnetic", "kind_of_order_is_decided_in_this_method": false}, "notes_on_the_results": {"notes": ["Those differ slightly, which adds to the error of any difference between the runs, and can by itself fail a check.", "Perturbation theory here doesn't take r²SCAN with spin, so the electronic permittivity, on which k² and g rest in part, is HSE06's. The field's k-mesh was a little too coarse. So HSE06's response is corrected by half of the change that PBEsol+U shows from that mesh to a converged one, since HSE06's electronic permittivity changed by about that share in our tests. Uncorrected, the mean electronic permittivity is 4.38. In our tests HSE06's electronic permittivity was 5% below the measured one in MnO, and 7 to 25% below PBEsol+U's in four oxides.", "The longitudinal e is largest in size along (x, y, z) = (0.73, 0.36, 0.58), at +0.26 C/m². Of that, −0.54 comes from the electrons with the atoms held, and +0.80 from the atoms' shifts.", "A plate's most nearly longitudinal thickness vibration has a coupling k² of up to 1.3%, with the plate's normal along (x, y, z) = (0.73, 0.36, 0.58). Along it, the static permittivity with the cell held is 6.8, and the stiffness against stretching is 84 GPa. A shear thickness vibration's k² is up to 3.3%, with the normal along (x, y, z) = (0.89, 0.45, 0.00). Its motion is along (x, y, z) = (0.00, 0.00, 1.00), with an e of 0.22 C/m² in size and a stiffness at zero field of 24.3 GPa. The static permittivity along that normal is 6.8.", "In a film that its substrate holds in the plane, the transverse coefficient e₃₁,f, which is the charge on its faces for a stretch in the plane, is up to 0.24 C/m² in size, with the film's normal along (x, y, z) = (0.73, 0.36, 0.58). With that normal, e₃₁,f is −0.24 C/m² for any stretch in the plane. Of the −0.24, +0.50 comes from the electrons with the atoms held, and −0.74 from the atoms' shifts. The harvesting figure e₃₁,f²/ε is up to 0.92 GPa, with the normal along (x, y, z) = (0.73, 0.36, 0.58), where the film's relative permittivity is 6.9.", "In size, the largest longitudinal d is 5.3 pC/N, along (x, y, z) = (0.73, 0.37, 0.58). The largest voltage coefficient g of a plate with electrodes on its faces, which is d over the free crystal's permittivity, both along its normal, is 84.8 mV m/N, along (x, y, z) = (0.73, 0.37, 0.58). The largest shear coefficient of any cut is 9.2 pC/N in size, with the field along (x, y, z) = (0.32, 0.95, 0.00), and the shear in the plane normal to the field. The crystal isn't polar, so an equal pressure on all sides gives no polarisation.", "For comparison, the crystal was relaxed again and calculated wholly in PBEsol, with a U of 3.9 eV on Mn, without dispersion forces. Its volume there is 0.9% larger. Its gap on the k-mesh is then 2.30 eV. That gives a largest longitudinal e of 0.24 C/m² and d of 5.6 pC/N. That relaxation, and any run in PBEsol with phonons or Berry phases, count in this record's times, but not in its values.", "The remaining notes are on the crystal's structure and ground state.", "The magnetic order is undecided, since the lowest states are too close to rank with confidence.", "The gap depends on the order: in r²SCAN+rVV10 and on the same k-points, another state, with a net moment of 5.0 μB per formula unit, has a gap that is 0.21 eV narrower."]}, "run_times": {"this_property": ["r²SCAN+rVV10 finite-difference Γ-point phonons with their ground state (20 atoms, 40 k-points, spin-polarised): 20 min on 16 vCPUs (AMD EPYC).", "r²SCAN+rVV10 single point with Berry-phase polarisation, 40 runs (20 atoms, 48 k-points, spin-polarised): 20 to 64 s each on 16 vCPUs, summing to 23 min.", "r²SCAN+rVV10 single point with Berry-phase polarisation, 30 runs (20 atoms, 48 k-points, spin-polarised): 55 s to 8.2 min each on 4 vCPUs, summing to 73 min.", "r²SCAN+rVV10 single point with Berry-phase polarisation, 4 runs (20 atoms, 48 k-points, spin-polarised): 4 s each on one H100 GPU, summing to 17 s.", "HSE06 single point (20 atoms, 12 k-points, spin-polarised): 54 s on 16 vCPUs (AMD EPYC).", "HSE06 DFPT permittivity and Born charges with their ground state (20 atoms, 12 k-points, spin-polarised): 22 min on 32 vCPUs (AMD EPYC).", "PBEsol+U single point, 3 runs (20 atoms, spin-polarised): from 53 s (24 k-points) to 2.8 min (96 k-points) on 4 vCPUs (Intel Xeon), summing to 5.8 min.", "PBEsol+U single point with band energies (20 atoms, 84 k-points, bands at 90 k-points, spin-polarised): 6 s on one H100 GPU.", "PBEsol+U single point with band energies, 2 runs (20 atoms, spin-polarised): 42 s (96 k-points, bands at 29 k-points) and 51 s (84 k-points, bands at 14 k-points) on 16 vCPUs (AMD EPYC).", "PBEsol+U single point with band energies (20 atoms, 96 k-points, bands at 90 k-points, spin-polarised): 7.7 min on 4 vCPUs (Intel Xeon Platinum 8488C).", "PBEsol+U DFPT permittivity and Born charges with their ground state (20 atoms, 12 k-points, spin-polarised): 2.9 min on 16 vCPUs (AMD EPYC).", "PBEsol+U DFPT permittivity and Born charges with their ground state (20 atoms, 40 k-points, further k-points of its own for the field's response, spin-polarised): 6.3 min on 16 vCPUs (AMD EPYC).", "PBEsol+U relaxation (20 atoms, 24 k-points, spin-polarised, 4 steps): 44 s on 4 vCPUs (AMD EPYC 9R45).", "PBEsol+U DFPT Γ-point phonons, permittivity and Born charges with their ground state (20 atoms, 45 k-points, further k-points of its own for the field's response, spin-polarised): 5.2 min on 16 vCPUs (AMD EPYC).", "PBEsol+U single point with Berry-phase polarisation, 2 runs (20 atoms, 48 k-points, spin-polarised): 17 to 20 s each on 16 vCPUs (Intel Xeon 6975P-C).", "PBEsol+U single point with Berry-phase polarisation, 11 runs (20 atoms, 48 k-points, spin-polarised): 37 s to 2.0 min each on 4 vCPUs, summing to 13 min.", "Together these used 34 vCPU-hours and 23 s of an H100."]}}